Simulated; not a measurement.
{"formula": "La2CoCrO6", "space_group": "P2_1/c", "property": "band gap", "method": {"name": "HSE06, without phonons or spin–orbit coupling", "program": "dft", "known_error": "In our tests on 44 magnetic insulators of 3d metals, HSE06 missed the measured gap, mostly an edge of absorption, by 0.7 eV on average, and was usually too wide."}, "notes": ["If this gap lies between the filled and the empty d levels of Co, HSE06 may overstate it, since in pyrite it sets such levels over 1 eV farther apart than GW does (Zhang and Jiang, 2021, Front. Chem. 9, 747972).", "Excitations within a partly filled d shell can absorb light far below this gap.", "The remaining notes are on the crystal's structure and ground state.", "r²SCAN+U can choose the wrong magnetic order, or give one to a crystal that really has none."], "values": {"band_gap_eV": 2.98, "gap_type": "direct", "valence_top_at": "Γ", "conduction_bottom_at": "Γ", "least_direct_gap_eV": 2.98, "sizes_of_the_largest_moments_within_atomic_spheres_μB": {"Cr": 2.42}}, "structure": {"cell": {"a": 5.478, "b": 5.437, "c": 9.446, "beta": 125.35}, "sites": [["La", "4e", 0.2453, 0.0202, 0.7495], ["Co", "2a", 0, 0, 0], ["Cr", "2d", 0.5, 0, 0.5], ["O", "4e", 0.1886, 0.228, 0.4656], ["O", "4e", 0.2364, 0.7232, 0.4654], ["O", "4e", 0.3118, 0.0065, 0.2473]], "relaxed_in": "r²SCAN+U (U = 2.3 eV on Co and 1 eV on Cr)", "starting_structure": "a guess, made by putting other elements into another crystal's structure, and relaxing or resizing it with learned potentials"}, "ground_state": {"method": "r²SCAN+U", "program": "dft", "energy_above_hull_meV_per_atom": 0, "band_gap_eV": 1.63, "magnetic_order": "ferromagnetic"}, "notes_on_the_results": {"notes": ["Both edges belong to the majority spin."]}, "run_times": {"this_property": ["HSE06 single point with band energies (20 atoms, 32 k-points, bands at 3 k-points, spin-polarised): 1.8 min on 16 vCPUs (AMD EPYC)."]}}